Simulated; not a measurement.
{"formula": "AlF3", "space_group": "Pm-3m", "property": "Seebeck coefficient against doping and temperature", "of": {"carriers": "electrons"}, "method": {"name": "Boltzmann equation at a constant relaxation time, on r²SCAN's bands with spin–orbit coupling", "program": "The DFT code and BoltzTraP2 26.3.1"}, "notes": ["BoltzTraP2 interpolated the bands from 108 k-points that symmetry leaves distinct, and misses further points near the edges by about 1 meV.", "Each mass is that of one parabolic band with as many electrons and the same conductivity or Seebeck coefficient.", "While one sign of carrier conducts, the coefficient depends on how the relaxation time changes with energy, and not on its length. The second set of values has scattering in proportion to the density of states, which in doped crystals missed measurements by more, nearly always falling short, and sometimes had the wrong sign.", "The highest power factor is sought among the dopings of 10¹⁷ to 10²¹ per cm³ that give the coefficient the carriers' own sign, and leave the Fermi level within 0.5 eV of the gap.", "Doping only moves the Fermi level in the static crystal's bands, which is crude at 10²¹ per cm³. Phonon drag and polarons are left out, and whether the crystal can be so doped or so heated isn't calculated.", "The remaining notes are on the crystal's structure and ground state.", "A real form can lie above another if it is made at high pressure or temperature. DFT can also misrank two forms, as r²SCAN puts rutile above anatase, and hcp Co above bcc.", "The gap of a halide in r²SCAN is typically 25 to 35% too narrow, by our tests."], "caution": "Some of these results are doubtful; see the notes after them.", "values": {"net_doping_per_cm3": [1e+18, 1e+19, 1e+20, 1e+21], "seebeck_coefficient_microvolt_per_K": {"300 K": [-421, -229, -77, null], "600 K": [-510, -314, -136, null], "900 K": [-563, -366, -180, null]}, "seebeck_coefficient_with_scattering_by_density_of_states_microvolt_per_K": {"300 K": [-373, -186, -52, null], "600 K": [-464, -269, -101, null], "900 K": [-516, -320, -139, null]}, "conductivity_over_relaxation_time_1e18_per_ohm_m_s": {"300 K": [0.049, 0.49, 4.8, null], "600 K": [0.049, 0.48, 4.8, null], "900 K": [0.048, 0.48, 4.7, null]}, "fermi_level_above_the_conduction_band_bottom_eV": {"300 K": [-0.06, 0.01, 0.13, null], "600 K": [-0.18, -0.05, 0.12, null], "900 K": [-0.31, -0.13, 0.09, null]}, "conductivity_mass_in_electron_masses": {"300 K": [0.57, 0.57, 0.58, null], "600 K": [0.58, 0.58, 0.59, null], "900 K": [0.59, 0.59, 0.6, null]}, "seebeck_mass_in_electron_masses": {"300 K": [0.57, 0.57, 0.57, null], "600 K": [0.57, 0.57, 0.57, null], "900 K": [0.57, 0.57, 0.58, null]}, "highest_power_factor_over_relaxation_time_1e10_W_per_m_K2_s": {"300 K": 3.2, "600 K": 8.9, "900 K": 16}, "doping_at_that_power_factor_per_cm3": {"300 K": 4e+19, "600 K": 1e+20, "900 K": 2e+20}, "seebeck_coefficient_at_that_power_factor_microvolt_per_K": {"300 K": -130, "600 K": -131, "900 K": -131}, "gap_of_these_bands_eV": 8.65}, "structure": {"cell": {"a": 3.596}, "sites": [["Al", "1a", 0, 0, 0], ["F", "3d", 0.5, 0, 0]], "relaxed_in": "r²SCAN", "starting_structure": "a calculated one from the Materials Project"}, "ground_state": {"method": "r²SCAN", "program": "dft", "energy_above_hull_meV_per_atom": 10, "magnetic_order": "none"}, "notes_on_the_results": {"notes": ["The bands have a gap of 8.65 eV, against a gap of 8.66 eV without spin–orbit coupling.", "Within 0.3 eV of their bottom, the conduction bands have minima at Γ (one valley).", "A null Seebeck coefficient at one doping is where the Fermi level would lie over 0.5 eV beyond the gap, which wasn't calculated.", "The remaining notes are on the crystal's structure and ground state.", "The crystal's relaxation began in space group P321 with 12 atoms in the primitive cell, and ended within 0.03 Å of the higher symmetry of space group Pm-3m.", "The crystal lies 10 meV per atom above another structure of this formula, a measured one (COD 1000467) in space group R-3c."], "on_the_method": {"known_error": "In our only tests with gaps over 1 eV in r²SCAN, on three oxides and TiCoSb, whose gaps reach 2.2 eV, it fell short of all 14 measured coefficients, typically by a third."}}, "run_times": {"this_property": ["r²SCAN+SOC single point with band energies, 3 runs (4 atoms, 256 k-points): from 4 s (bands at 8 k-points) to 7 s (bands at 96 k-points) on 4 vCPUs (AMD EPYC), summing to 16 s.", "BoltzTraP2, band interpolation and Boltzmann transport (4 atoms, 7 bands, 108 irreducible k-points): 10 s on 4 vCPUs (AMD EPYC).", "BoltzTraP2, band interpolation and search for valleys (4 atoms, 7 bands, 108 irreducible k-points): 5 s on 4 vCPUs (AMD EPYC).", "Together these used 2.1 vCPU-minutes."]}}